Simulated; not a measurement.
{"material": "amorphous W₅₃Pt₂₄Si₁₈Ni₅", "family": "amorphous metals", "design": {"base": "W", "second": "Si", "second_percent": 18, "third": "Ni", "third_percent": 5, "fourth": "Pt", "fourth_percent": 24}, "nominal_atomic_percent": {"Ni": 5.0, "Pt": 24.0, "Si": 18.0, "W": 53.0}, "method": "One cell of this glass, which learned potentials quenched from the melt and DFT then relaxed. One cell's values scatter about the glass's. So fast a quench leaves more disorder than a real glass has, and the composition may really crystallise or unmix. VASP then calculated the cells in r²SCAN at one k-point, without spin. A cell counts as relaxed if no force is over 0.15 eV/Å. For the moduli, our DFT code relaxed the atoms of this cell further, to a tolerance of 0.01 eV/Å, in r²SCAN at one k-point, at VASP's volume and with spin treated as in VASP. Atoms moved by up to 0.56 Å, so the moduli are of a slightly different structure from the other values'. Our DFT code then relaxed the atoms again under each of six strains, at ±1%. A cell gives no moduli if an atom then moves by over 0.15 Å. One k-point is coarse for a metal, so a finer mesh could move the moduli either way. The moduli are Voigt's averages, an upper bound. Neighbours are counted within the mean of their solid-angle shells, and their means are over the atoms. The mean bond length averages each kind of bond's median. The formation energy is from the elements' crystals and molecules, whose runs had their own cutoff and k-meshes, with no correction.", "check_against_measurements": {"summary": "Against measurements on amorphous metals, this method's mean error, and its root-mean-square error in a change, were: density 3% high and 9% (31 cases); Young's modulus 9% low and 17% (58 cases, and 2 with no value). Over amorphous materials of all sorts, they were 1% high and 2% for 50 bond lengths, and 1% high and 13% for 53 coordination numbers. No formation energy or thermal conductivity was compared. Magnetisations were compared almost only for alloys rich in Fe, Co and Ni. The spins start parallel, so a dilute alloy can keep a moment here and really be no ferromagnet, as Co₄₅Y₅₅ did, with 0.12 T. Moduli for which DFT relaxed the atoms under strain, as here, weren't compared with measurements. In those that were, a learned potential proposed how the atoms shift, which relaxes them less fully, and so gives stiffer values. So this record's method is probably further below measured moduli, on average, than that comparison shows.", "properties": {"density": {"bar": "missed, with an error in a change of 9%, against a bar of 5.5% and 80% for predicting no change", "least_change_taken_as_resolved": "10%"}, "Young's modulus": {"bar": "unchecked", "least_change_taken_as_resolved": "22%"}}}, "atoms_in_the_cell": {"Ni": 5, "Pt": 24, "Si": 18, "W": 53}, "density_g_per_cm3": 16.56, "youngs_modulus_gpa": 157.136, "mean_coordination": 11.82, "mean_bond_length_angstrom": 2.765, "formation_energy_ev_per_atom": 0.005, "bulk_modulus_gpa": 241.673, "shear_modulus_gpa": 56.457, "failures": [], "structure_from_the_learned_potential": {"cubic_cell_side_angstrom": 11.525, "positions_angstrom": {"Ni": [[4.974, 0.885, 0.787], [8.869, 9.825, 2.245], [8.928, 5.122, 4.289], [0.336, 8.465, 6.876], [0.883, 7.772, 9.465]], "Pt": [[7.252, 1.861, 1.093], [2.783, 5.119, 1.787], [9.074, 0.836, 4.373], [0.829, 6.947, 0.727], [3.182, 8.491, 6.843], [2.866, 10.201, 4.647], [0.349, 3.95, 0.634], [9.949, 4.927, 10.377], [5.13, 6.2, 0.667], [6.128, 3.02, 3.437], [4.065, 7.722, 3.867], [3.001, 11.13, 0.034], [4.029, 5.089, 5.632], [8.828, 4.628, 6.824], [11.003, 9.437, 4.301], [6.936, 10.942, 7.602], [6.475, 6.495, 4.666], [1.883, 5.902, 4.285], [2.774, 1.85, 7.581], [3.018, 1.3, 4.966], [9.803, 7.834, 10.391], [8.566, 8.486, 7.8], [1.597, 8.956, 2.57], [5.928, 8.719, 6.107]], "Si": [[9.061, 10.734, 8.694], [10.132, 8.211, 1.173], [9.109, 0.551, 1.831], [4.452, 2.834, 6.036], [9.779, 8.106, 5.874], [6.116, 2.369, 10.66], [4.691, 5.283, 3.303], [7.99, 3.048, 5.051], [3.344, 7.663, 1.552], [4.278, 1.485, 2.893], [5.26, 10.501, 4.775], [11.5, 7.132, 3.046], [5.939, 7.092, 10.181], [7.325, 6.653, 6.82], [11.219, 10.659, 2.207], [3.002, 4.413, 10.961], [0.238, 1.519, 7.118], [1.64, 8.123, 5.052]], "W": [[0.29, 0.59, 0.101], [1.145, 2.759, 9.79], [6.667, 0.119, 3.115], [3.325, 6.904, 10.093], [5.704, 1.849, 8.19], [11.308, 4.601, 3.262], [1.744, 0.215, 9.306], [8.955, 7.558, 3.485], [10.602, 3.008, 5.187], [6.896, 10.584, 0.711], [8.121, 3.297, 9.22], [1.893, 3.098, 3.362], [11.233, 1.848, 2.529], [8.893, 3.28, 2.555], [7.716, 0.678, 10.009], [7.864, 6.045, 9.158], [4.85, 9.006, 11.508], [1.73, 6.27, 7.257], [11.045, 5.927, 5.647], [4.356, 10.199, 2.304], [9.69, 2.503, 11.509], [7.19, 5.505, 2.373], [5.254, 8.956, 8.628], [9.681, 5.576, 1.484], [0.394, 0.488, 4.699], [10.525, 6.515, 8.1], [4.258, 11.105, 7.085], [1.506, 3.694, 5.985], [7.449, 4.514, 0.009], [2.044, 0.222, 2.503], [10.214, 10.888, 6.524], [6.249, 4.247, 7.222], [8.704, 1.621, 7.181], [3.08, 4.367, 8.306], [1.472, 10.775, 6.871], [3.737, 2.075, 10.161], [10.449, 1.216, 9.3], [4.784, 6.472, 7.868], [2.496, 2.282, 0.951], [5.353, 4.527, 9.759], [8.042, 9.82, 4.875], [0.967, 5.403, 9.819], [0.924, 9.476, 11.436], [11.368, 9.99, 9.098], [6.495, 8.654, 2.865], [9.704, 10.554, 11.276], [2.797, 9.403, 9.371], [6.309, 1.176, 5.605], [11.144, 3.902, 7.855], [5.131, 11.254, 9.853], [7.585, 7.595, 0.712], [4.908, 3.508, 1.087], [7.434, 9.291, 10.13]]}}, "structure_relaxed_by_dft": {"cubic_cell_side_angstrom": 11.514, "positions_angstrom": {"Ni": [[4.968, 0.893, 0.777], [8.86, 9.91, 2.228], [8.892, 5.206, 4.285], [0.441, 8.448, 6.913], [0.904, 7.706, 9.442]], "Pt": [[7.265, 1.865, 1.069], [2.706, 5.066, 1.803], [9.071, 0.827, 4.325], [0.862, 6.936, 0.633], [3.22, 8.39, 6.741], [2.859, 10.168, 4.615], [0.347, 3.963, 0.632], [9.924, 4.984, 10.347], [5.013, 6.152, 0.601], [5.911, 3.141, 3.734], [4.055, 7.734, 3.766], [2.984, 11.148, 11.498], [4.084, 5.036, 5.657], [8.829, 4.608, 6.812], [11.129, 9.504, 4.317], [6.944, 10.933, 7.636], [6.395, 6.515, 4.628], [1.91, 5.889, 4.338], [2.791, 1.719, 7.603], [3.073, 1.264, 4.973], [9.828, 7.787, 10.41], [8.534, 8.525, 7.646], [1.631, 8.95, 2.541], [5.981, 8.706, 6.18]], "Si": [[9.04, 10.717, 8.661], [10.089, 8.211, 1.175], [9.117, 0.607, 1.813], [4.472, 2.78, 6.028], [9.882, 8.117, 5.827], [6.073, 2.362, 10.674], [4.625, 5.321, 3.262], [7.985, 3.022, 5.06], [3.27, 7.661, 1.423], [4.263, 1.448, 2.867], [5.261, 10.383, 4.722], [11.481, 7.152, 2.979], [5.96, 7.046, 10.203], [7.372, 6.606, 6.742], [11.163, 10.549, 2.106], [3.069, 4.443, 10.989], [0.207, 1.528, 7.191], [1.595, 8.122, 5.004]], "W": [[0.259, 0.683, 0.193], [1.159, 2.73, 9.823], [6.625, 0.14, 3.08], [3.323, 6.914, 10.013], [5.675, 1.835, 8.181], [11.269, 4.656, 3.312], [1.581, 0.179, 9.332], [8.982, 7.619, 3.45], [10.603, 3.004, 5.205], [6.884, 10.606, 0.687], [8.073, 3.337, 9.202], [1.819, 3.102, 3.408], [11.205, 1.896, 2.544], [8.794, 3.33, 2.607], [7.707, 0.71, 9.96], [7.918, 6.141, 9.124], [4.892, 9.0, 0.006], [1.779, 6.236, 7.311], [11.07, 5.897, 5.67], [4.329, 10.187, 2.258], [9.633, 2.623, 11.494], [7.107, 5.494, 2.377], [5.241, 8.904, 8.679], [9.649, 5.503, 1.466], [0.439, 0.624, 4.748], [10.507, 6.57, 8.072], [4.293, 11.014, 7.047], [1.564, 3.625, 6.058], [7.37, 4.598, 11.495], [1.991, 0.185, 2.489], [10.254, 10.894, 6.531], [6.285, 4.15, 7.188], [8.754, 1.622, 7.198], [3.02, 4.282, 8.339], [1.537, 10.756, 6.836], [3.717, 2.094, 10.169], [10.4, 1.189, 9.395], [4.871, 6.416, 7.856], [2.505, 2.299, 0.99], [5.357, 4.507, 9.672], [8.083, 9.87, 4.924], [0.951, 5.361, 9.84], [0.874, 9.468, 11.38], [11.3, 9.88, 9.038], [6.561, 8.71, 2.949], [9.688, 10.533, 11.224], [2.774, 9.382, 9.297], [6.318, 1.06, 5.585], [11.199, 3.949, 7.862], [5.132, 11.221, 9.857], [7.526, 7.591, 0.738], [4.967, 3.502, 1.216], [7.491, 9.231, 10.115]]}}, "run_times": ["tight r²SCAN relaxation in our DFT code, 6 runs (100 atoms): 39 to 104 s each on 16 vCPUs (AMD EPYC, Intel Xeon).", "r²SCAN relaxations in our DFT code at a strain of each sign, 24 runs (100 atoms): 79 to 280 s each on 16 vCPUs (AMD EPYC, Intel Xeon)."]}